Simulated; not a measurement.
{"formula": "Pr(SO4)(OH)", "space_group": "P2_1/c", "property": "orbital make-up of the electronic states", "method": {"name": "r²SCAN, with Löwdin's projections of the states", "program": "our DFT code", "known_error": "In our tests on 61 crystals, our DFT code and VASP agreed within 0.05 eV on a centre and 1 point on a share nine times in ten, but another choice of orbitals often changes a share by 10 to 60% of itself, and typically moves a centre by 0.1 eV, or by 0.3 for an early metal's d and 0.7 for a metal's p."}, "notes": ["Our DFT code projects the states on free atoms' orbitals, made orthogonal by Löwdin's method, and our own script averages over energy, so counts and shares are approximate.", "A shell's centre is the mean energy of the middle 80% of its filled states, over all its element's atoms, and its marks are the means around their 10% and 90% points. Its count includes its share of the bonds, so a formally empty shell has one too.", "What a shell has below the lowest energy that is counted, as in the 2s bands of N, O and F, is left out, so its count can be short.", "Energies are from the valence-band top, and states are counted down to −12 eV. A shell may have gaps between its marks, so its centre is a mean and needn't be a level. Weight in a distant band can pull a mark far out, and the centre too.", "The shares of the highest filled and the lowest empty state are means over any states that are degenerate with them. Those within 0.3 eV can differ, since a flatter band nearby can outweigh that state.", "The rest of the states lies in shells that aren't named, such as most elements' outer s, or in no orbital, as between the atoms. Most metals' empty p shells aren't projected on, so their neighbours' counts and shares take in part of that weight.", "The d shell of Pr is wide enough to take in part of the neighbours' states, so its weight in the filled states can be too high.", "The remaining notes are on the crystal's structure and ground state.", "Pr is calculated as trivalent, with its 4f electrons held in the core, so their moment and levels are left out. Its PAW file is pslibrary's, regenerated with an added f projector that was set by agreement with VASP.", "Pr's filled 4f level can really lie above the anions' bands, and narrow the gap greatly.", "The gap in r²SCAN is usually too narrow, unless a real 4f level lies inside it."], "values": {"filled_shells": {"Pr 5d": {"electrons_per_atom": 1.1, "centre_eV": -3.2, "lower_mark_eV": -7.1, "upper_mark_eV": -0.7}, "H 1s": {"electrons_per_atom": 0.3, "centre_eV": -4.61, "lower_mark_eV": -5.4, "upper_mark_eV": -3.5}, "S 3p": {"electrons_per_atom": 1.2, "centre_eV": -6.05, "lower_mark_eV": -6.5, "upper_mark_eV": -4.0}, "O 2p": {"electrons_per_atom": 4.9, "centre_eV": -2.52, "lower_mark_eV": -6.3, "upper_mark_eV": -0.3}}, "shares_within_0.3_eV_of_the_valence_band_top_percent": {"O 2p": 97, "Pr 5d": 1, "the rest": 2}, "shares_within_0.3_eV_of_the_conduction_band_bottom_percent": {"Pr 5d": 84, "O 2p": 5, "S 3p": 2, "the rest": 9}, "shares_of_the_highest_filled_state_percent": {"O 2p": 97, "Pr 5d": 1, "the rest": 2}, "shares_of_the_lowest_empty_state_percent": {"Pr 5d": 82, "O 2p": 5, "H 1s": 1, "S 3p": 1, "the rest": 11}}, "structure": {"cell": {"a": 4.52, "b": 12.578, "c": 7.092, "beta": 111.38}, "sites": [["Pr", "4e", 0.1636, 0.0653, 0.3017], ["H", "4e", 0.2096, 0.6542, -0.028], ["S", "4e", 0.4031, 0.1448, 0.8857], ["O", "4e", 0.198, 0.0688, 0.9482], ["O", "4e", 0.2254, 0.2438, 0.816], ["O", "4e", 0.2368, 0.586, 0.0402], ["O", "4e", 0.3055, 0.6653, 0.441], ["O", "4e", 0.4696, 0.0953, 0.7163]], "relaxed_in": "r²SCAN", "starting_structure": "a measured one from the Crystallography Open Database"}, "ground_state": {"method": "r²SCAN", "program": "our DFT code", "energy_above_hull_meV_per_atom": 0, "magnetic_order_without_4f_moments": "none"}, "run_times": {"this_property": ["Our DFT code, r²SCAN single point with density of states (32 atoms, 72 k-points, 585-point k-mesh for the density of states): 63 s on 16 vCPUs (AMD EPYC)."]}}